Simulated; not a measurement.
{"formula": "Li4Mg2PbSn", "space_group": "P-4m2", "property": "band gap", "method": {"name": "HSE06, without phonons or spin–orbit coupling, but for the values that name the coupling", "program": "dft", "known_error": "In our tests HSE06 closed several narrow gaps, of up to 0.3 eV, and an optical one of 0.75 eV. A zero can also be false where the real crystal has a lower symmetry."}, "structure": {"cell": {"a": 4.818, "c": 6.818}, "sites": [["Li", "1a", 0, 0, 0], ["Li", "1c", 0.5, 0.5, 0.5], ["Li", "2g", 0, 0.5, 0.2519], ["Mg", "2g", 0, 0.5, 0.7477], ["Pb", "1b", 0.5, 0.5, 0], ["Sn", "1d", 0, 0, 0.5]], "relaxed_in": "r²SCAN", "starting_structure": "a calculated one from the Open Quantum Materials Database"}, "values": {"band_gap_eV": 0.0, "band_gap_with_spin_orbit_eV": 0.0}, "ground_state": {"method": "r²SCAN", "program": "dft", "energy_above_hull_meV_per_atom": 4, "band_gap_eV": 0.0, "band_gap_with_spin_orbit_eV": 0.0, "magnetic_order": "none"}, "notes_on_the_results": {"notes": ["The valence and conduction bands overlap, by at least 0.22 eV.", "When HSE06 is made self-consistent with spin–orbit coupling, any gap is still under 0.05 eV."]}, "run_times": {"this_property": ["HSE06 single point with band energies (8 atoms, 108 k-points, bands at 5 k-points): 20 s on 16 vCPUs (Intel Xeon).", "HSE06+SOC single point with band energies (8 atoms, 108 k-points, bands at 1 k-point): 3.3 min on 16 vCPUs (Intel Xeon).", "Together these used 58 vCPU-minutes."]}}